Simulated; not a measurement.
{"material": "amorphous Nb₀.₇Ta₀.₃O₂.₅ on monolayer WS₂", "family": "amorphous insulators on monolayer channels", "design": {"channel": "WS2", "host": "Nb", "guest": "Ta", "share": 0.3, "nitrogen": 0}, "what": "one periodic stack of amorphous Nb₀.₇Ta₀.₃O₂.₅ and monolayer WS₂, with two interfaces", "formula": "Nb21Ta9W12H8O79S24", "method": "A stack is periodic, with one perfect trigonal prismatic sheet of 12 formula units between the two faces of a film of the insulator. The film was melted and quenched alone by the learned potential PET-MAD, with every mass set to 25 u, and four hydrogens on each face, which extra anions balance (two H₂O in an oxide). Restraints kept it within 21 Å, the anions apart, and each hydrogen on an anion near its face. That potential, with D3's dispersion, laid the sheet on the film and set the stack's height. Then r²SCAN+rVV10 relaxed its atoms for up to about eight steps at Γ, and r²SCAN at one other k-point lined up the sheet and the film's middle by the potentials at their atoms. The insulator's edges are medians over 6 cells of the glass alone, which PET-MAD quenched and r²SCAN relaxed. They are from PBE0 with 1/ε∞ of exact exchange, in one snapshot of PET-MAD's zero-point and 300 K vibrations. The sheet is cut from the 2H crystal, as r²SCAN+rVV10 relaxes that. Its edges are the free sheet's in HSE06, each moved as spin–orbit coupling moves r²SCAN's. The code is our DFT code, but for the crystal, the spin–orbit shifts and the glass's ε∞, which are VASP's.", "check_against_measurements": {"summary": "This method failed its check, against 20 barriers for holes by photoemission on MoS₂ and WS₂ of one or more layers. A change of insulator was 1.31 eV off (root mean square), where 0.5 was allowed and predicting no change gives 1.28. The values were 1.0 eV off, and the worst, one each of TiO₂ and ZnO, 2.5 eV. Three changes of channel on silica were 0.95 eV off, against 0.57. Six conduction edges by internal photoemission were from 0.4 eV too low to 1.4 eV too high. These figures are from before hydrogen was tethered to the anions in the melt. The channel's gap, which the barrier for electrons subtracts, is unchecked, as are the density, the permittivity and the bonds.", "properties": {}}, "caveats": ["The barriers rest on the dipoles of the film's faces, which the potential and the assumed amount of hydrogen set, and the standard errors leave that out. The potential feels no long-range field, and nothing keeps a film unpolarised. So a stack's barriers are for the film's middle, between faces whose own can differ by 2 eV. An insulator that is grown on a sheet may meet it quite differently, and its screening of the sheet's gap isn't included.", "A stack has a gap if r²SCAN gives it over 0.3 eV at its one k-point. The others are averaged in, and the mean is unsound if they are the majority.", "By our own rule, a cell is partly crystallised if its cations' strongest Bragg peak is over half a perfect crystal's. Glassy ones have 0.15 to 0.4 of it, and some lie between.", "The hybrid's gaps of these glasses can miss those of real films by about 2 eV either way. Silica's is 9.9 eV against a measured 8.9 (Afanas'ev and Stesmans, 2000).", "The quick quench leaves defects in some films, such as molecules of water, or silicon with under four anions."], "this_stack": {"electron_barrier_ev": -0.344, "hole_barrier_ev": 3.5, "r2scan_gap_at_one_k_point_ev": 1.136}, "mean_of_all_stacks": {"electron_barrier_ev": 0.046, "hole_barrier_ev": 3.114, "percent_with_a_gap": 100.0}, "partly_crystallised": false, "strongest_bragg_peak_of_the_cations": 0.264, "closest_pair_across_without_hydrogen": {"atoms": "S–O", "angstrom": 2.75}, "hydrogens_on_no_anion": 0, "oxygens_with_two_or_more_hydrogens": 3, "quench_ps": 14.4, "structure_from_learned_potential": {"lattice_angstrom": [[10.97, 0.0, 0.0], [-5.485, 9.5, 0.0], [0.0, 0.0, 26.241]], "sites_fractional": [["W", 0.1605, 0.6471, 0.0621], ["S", 0.8269, 0.3128, 0.0028], ["S", 0.8274, 0.3143, 0.1217], ["W", 0.3272, 0.9808, 0.0622], ["S", 0.9943, 0.6476, 0.0027], ["S", 0.9947, 0.648, 0.1216], ["W", 0.1603, 0.1472, 0.0623], ["S", 0.8278, 0.815, 0.0029], ["S", 0.8277, 0.8144, 0.1219], ["W", 0.3274, 0.4805, 0.062], ["S", 0.9932, 0.1469, 0.0031], ["S", 0.9938, 0.1478, 0.1219], ["W", 0.494, 0.813, 0.0624], ["S", 0.16, 0.4801, 0.0027], ["S", 0.1606, 0.481, 0.1215], ["W", 0.4944, 0.3142, 0.0621], ["S", 0.1603, 0.9805, 0.0027], ["S", 0.1605, 0.9807, 0.1215], ["W", 0.661, 0.647, 0.0622], ["S", 0.3271, 0.3135, 0.0027], ["S", 0.3275, 0.3142, 0.1212], ["W", 0.827, 0.9806, 0.0625], ["S", 0.4945, 0.6474, 0.0027], ["S", 0.4939, 0.6469, 0.1217], ["W", 0.6603, 0.1472, 0.0624], ["S", 0.3276, 0.814, 0.0027], ["S", 0.3282, 0.8138, 0.1208], ["W", 0.8273, 0.4807, 0.0621], ["S", 0.494, 0.1468, 0.0027], ["S", 0.4935, 0.1471, 0.1217], ["W", 0.9939, 0.8139, 0.0623], ["S", 0.661, 0.4807, 0.0026], ["S", 0.661, 0.4809, 0.1217], ["W", 0.9937, 0.3136, 0.0622], ["S", 0.6589, 0.9792, 0.004], ["S", 0.6601, 0.9808, 0.1221], ["O", 0.634, 0.626, 0.4259], ["O", 0.9921, 0.1521, 0.5909], ["Nb", 0.135, 0.1542, 0.5482], ["O", 0.1819, 0.0313, 0.3943], ["Ta", 0.5714, 0.9589, 0.3357], ["Nb", 0.8667, 0.7979, 0.5275], ["O", 0.3613, 0.1111, 0.2481], ["O", 0.6719, 0.551, 0.7448], ["Ta", 0.0599, 0.3575, 0.618], ["O", 0.8368, 0.2537, 0.5821], ["Ta", 0.788, 0.6204, 0.4021], ["Ta", 0.046, 0.9418, 0.3424], ["Nb", 0.2164, 0.1326, 0.6911], ["O", 0.7877, 0.0834, 0.9145], ["Nb", 0.3352, 0.0291, 0.4267], ["Nb", 0.1276, 0.3709, 0.4693], ["O", 0.9778, 0.4266, 0.4908], ["O", 0.4558, 0.7017, 0.4734], ["O", 0.0815, 0.1685, 0.4802], ["O", 0.0491, 0.2581, 0.2889], ["Ta", 0.757, 0.0179, 0.8524], ["Nb", 0.9448, 0.2703, 0.7477], ["O", 0.1572, 0.8626, 0.3158], ["Nb", 0.7662, 0.0443, 0.5854], ["Nb", 0.3685, 0.7558, 0.4239], ["O", 0.5569, 0.6626, 0.8205], ["O", 0.8885, 0.5152, 0.411], ["O", 0.7129, 0.2574, 0.4487], ["O", 0.7607, 0.0023, 0.6542], ["O", 0.8348, 0.3715, 0.7611], ["O", 0.8577, 0.9006, 0.4646], ["O", 0.3751, 0.6126, 0.7435], ["O", 0.7444, 0.7494, 0.6544], ["O", 0.4778, 0.7611, 0.3686], ["O", 0.7971, 0.9007, 0.5634], ["Ta", 0.7464, 0.7258, 0.8005], ["O", 0.7118, 0.0196, 0.3994], ["O", 0.2146, 0.5088, 0.6533], ["O", 0.4759, 0.197, 0.4068], ["Nb", 0.9161, 0.1874, 0.335], ["O", 0.8016, 0.1083, 0.503], ["Nb", 0.6741, 0.5646, 0.6693], ["O", 0.6889, 0.6586, 0.5207], ["Nb", 0.0464, 0.6262, 0.4587], ["Nb", 0.2076, 0.8275, 0.7363], ["O", 0.4764, 0.5102, 0.6729], ["O", 0.351, 0.1359, 0.6568], ["O", 0.0294, 0.9808, 0.6623], ["O", 0.6709, 0.4528, 0.3626], ["O", 0.4543, 0.4945, 0.5528], ["Nb", 0.7875, 0.3097, 0.5171], ["O", 0.9551, 0.043, 0.3688], ["O", 0.851, 0.1772, 0.8116], ["Nb", 0.8592, 0.5475, 0.7552], ["Nb", 0.8611, 0.0607, 0.4434], ["O", 0.8481, 0.3141, 0.3446], ["O", 0.1981, 0.9887, 0.7426], ["O", 0.5606, 0.9163, 0.8368], ["O", 0.6246, 0.4344, 0.6159], ["O", 0.0578, 0.6603, 0.7645], ["Nb", 0.5221, 0.3562, 0.5538], ["Nb", 0.3037, 0.4476, 0.7027], ["O", 0.8507, 0.5618, 0.6841], ["Ta", 0.8614, 0.9274, 0.6951], ["O", 0.3905, 0.8598, 0.7488], ["O", 0.306, 0.3182, 0.2441], ["O", 0.18, 0.2763, 0.6533], ["O", 0.9325, 0.72, 0.5835], ["O", 0.4143, 0.9366, 0.3835], ["O", 0.9163, 0.7073, 0.4643], ["O", 0.1129, 0.6938, 0.5228], ["O", 0.1242, 0.3956, 0.7594], ["O", 0.7525, 0.0355, 0.3021], ["O", 0.3111, 0.4232, 0.4548], ["O", 0.9917, 0.2611, 0.4143], ["O", 0.1909, 0.5666, 0.4339], ["O", 0.8822, 0.7628, 0.354], ["O", 0.191, 0.7872, 0.4252], ["O", 0.5916, 0.1416, 0.3338], ["O", 0.8224, 0.8855, 0.8452], ["O", 0.9392, 0.2995, 0.6754], ["Nb", 0.4997, 0.5535, 0.4853], ["O", 0.4487, 0.8911, 0.2787], ["O", 0.7542, 0.446, 0.5331], ["O", 0.2994, 0.2908, 0.7373], ["O", 0.201, 0.8211, 0.2106], ["O", 0.2823, 0.8778, 0.5832], ["Ta", 0.4255, 0.9912, 0.5392], ["O", 0.3256, 0.2278, 0.5656], ["O", 0.0342, 0.5214, 0.6008], ["Ta", 0.4966, 0.7766, 0.7801], ["O", 0.1561, 0.7721, 0.6689], ["O", 0.5731, 0.9669, 0.57], ["O", 0.6716, 0.8468, 0.7486], ["O", 0.227, 0.8653, 0.8268], ["Nb", 0.0917, 0.7095, 0.5976], ["O", 0.1472, 0.3717, 0.5435], ["O", 0.9485, 0.0991, 0.7343], ["O", 0.5592, 0.1909, 0.5465], ["O", 0.3149, 0.0532, 0.4959], ["O", 0.0658, 0.9683, 0.5432], ["O", 0.5307, 0.3902, 0.4837], ["O", 0.0616, 0.0204, 0.2774], ["O", 0.4314, 0.9169, 0.4749], ["O", 0.8847, 0.8118, 0.7466], ["Nb", 0.6854, 0.2943, 0.3808], ["Nb", 0.2925, 0.9226, 0.2625], ["O", 0.3009, 0.6496, 0.8347], ["O", 0.8215, 0.6155, 0.8222], ["H", 0.2228, 0.3119, 0.2602], ["H", 0.2994, 0.3356, 0.2084], ["H", 0.338, 0.1882, 0.2467], ["H", 0.054, 0.1045, 0.271], ["H", 0.2406, 0.5664, 0.8141], ["H", 0.3139, 0.9506, 0.8343], ["H", 0.3385, 0.6176, 0.8615], ["H", 0.236, 0.7904, 0.8427]]}, "structure_after_r2scan": {"lattice_angstrom": [[10.97, 0.0, 0.0], [-5.485, 9.5, 0.0], [0.0, 0.0, 26.241]], "sites_fractional": [["W", 0.1486, 0.6078, 0.0591], ["S", 0.815, 0.2751, 0.9998], ["S", 0.8158, 0.2745, 0.1191], ["W", 0.3155, 0.9412, 0.059], ["S", 0.982, 0.6079, 0.9994], ["S", 0.9825, 0.6084, 0.1191], ["W", 0.1483, 0.1076, 0.0588], ["S", 0.8153, 0.7748, 0.9994], ["S", 0.8156, 0.7743, 0.119], ["W", 0.3155, 0.4413, 0.0588], ["S", 0.9817, 0.1073, 0.9994], ["S", 0.9824, 0.1079, 0.119], ["W", 0.4817, 0.7735, 0.0596], ["S", 0.1485, 0.4411, 0.9992], ["S", 0.1489, 0.4412, 0.1188], ["W", 0.4829, 0.2745, 0.059], ["S", 0.1488, 0.9409, 0.999], ["S", 0.1489, 0.9421, 0.1186], ["W", 0.6488, 0.6077, 0.0592], ["S", 0.3159, 0.2745, 0.9991], ["S", 0.3156, 0.2742, 0.1181], ["W", 0.8152, 0.9411, 0.0594], ["S", 0.4823, 0.608, 0.9992], ["S", 0.4818, 0.6068, 0.1191], ["W", 0.6488, 0.1074, 0.0594], ["S", 0.3157, 0.7741, 0.9992], ["S", 0.3157, 0.7744, 0.1186], ["W", 0.8158, 0.4416, 0.0594], ["S", 0.4829, 0.1076, 0.9992], ["S", 0.4819, 0.1076, 0.119], ["W", 0.9823, 0.7747, 0.0591], ["S", 0.6494, 0.4415, 0.9994], ["S", 0.6488, 0.4411, 0.119], ["W", 0.9819, 0.2742, 0.059], ["S", 0.6467, 0.939, 0.0005], ["S", 0.6485, 0.9407, 0.1195], ["O", 0.6362, 0.6478, 0.4277], ["O", 0.9921, 0.166, 0.5916], ["Nb", 0.1405, 0.1677, 0.5515], ["O", 0.1818, 0.0427, 0.3948], ["Ta", 0.5754, 0.9719, 0.3378], ["Nb", 0.8702, 0.8084, 0.5288], ["O", 0.3618, 0.1178, 0.2518], ["O", 0.6784, 0.5614, 0.7438], ["Ta", 0.064, 0.3705, 0.6187], ["O", 0.8339, 0.2649, 0.5837], ["Ta", 0.7857, 0.6342, 0.4033], ["Ta", 0.0469, 0.9529, 0.3422], ["Nb", 0.2192, 0.1429, 0.6897], ["O", 0.7894, 0.0887, 0.9153], ["Nb", 0.3348, 0.0407, 0.4273], ["Nb", 0.1312, 0.3837, 0.4712], ["O", 0.9793, 0.436, 0.4917], ["O", 0.4513, 0.7136, 0.4768], ["O", 0.0872, 0.1825, 0.4837], ["O", 0.0585, 0.2779, 0.2923], ["Ta", 0.7656, 0.0305, 0.853], ["Nb", 0.9531, 0.2843, 0.7494], ["O", 0.1554, 0.8724, 0.317], ["Nb", 0.7685, 0.0562, 0.5865], ["Nb", 0.3669, 0.7674, 0.425], ["O", 0.5639, 0.6752, 0.8202], ["O", 0.8812, 0.5228, 0.4139], ["O", 0.7148, 0.2631, 0.4491], ["O", 0.7635, 0.0118, 0.6552], ["O", 0.8392, 0.3818, 0.7611], ["O", 0.8663, 0.9167, 0.4674], ["O", 0.3879, 0.6242, 0.742], ["O", 0.7502, 0.7615, 0.6545], ["O", 0.4769, 0.7713, 0.3712], ["O", 0.8002, 0.9137, 0.5636], ["Ta", 0.754, 0.7382, 0.8012], ["O", 0.7098, 0.0235, 0.4029], ["O", 0.2205, 0.5205, 0.6539], ["O", 0.4779, 0.2094, 0.4097], ["Nb", 0.9233, 0.2033, 0.3371], ["O", 0.8084, 0.1231, 0.5049], ["Nb", 0.6835, 0.5771, 0.6684], ["O", 0.6907, 0.6716, 0.5229], ["Nb", 0.0435, 0.6333, 0.4602], ["Nb", 0.2133, 0.8409, 0.7375], ["O", 0.4837, 0.5172, 0.6715], ["O", 0.3536, 0.1443, 0.6557], ["O", 0.0327, 0.9908, 0.6615], ["O", 0.6684, 0.466, 0.3644], ["O", 0.4545, 0.5057, 0.5533], ["Nb", 0.7866, 0.3181, 0.5181], ["O", 0.9579, 0.0572, 0.3712], ["O", 0.8666, 0.1934, 0.8135], ["Nb", 0.8644, 0.5584, 0.7555], ["Nb", 0.8639, 0.0722, 0.4445], ["O", 0.8505, 0.3267, 0.3469], ["O", 0.2034, 0.0017, 0.7423], ["O", 0.5696, 0.93, 0.8355], ["O", 0.6355, 0.4489, 0.6142], ["O", 0.0627, 0.6717, 0.7647], ["Nb", 0.5291, 0.3734, 0.5527], ["Nb", 0.3126, 0.4601, 0.7018], ["O", 0.86, 0.5751, 0.6839], ["Ta", 0.8664, 0.9395, 0.6958], ["O", 0.3942, 0.8685, 0.7481], ["O", 0.3168, 0.3318, 0.2478], ["O", 0.1892, 0.287, 0.6492], ["O", 0.9339, 0.7317, 0.586], ["O", 0.4132, 0.9475, 0.3844], ["O", 0.9137, 0.7177, 0.4656], ["O", 0.1065, 0.7028, 0.5239], ["O", 0.132, 0.4121, 0.7598], ["O", 0.7572, 0.0517, 0.3053], ["O", 0.3152, 0.4378, 0.4554], ["O", 0.9956, 0.2737, 0.4164], ["O", 0.19, 0.5773, 0.4355], ["O", 0.8826, 0.7754, 0.3554], ["O", 0.19, 0.7965, 0.4268], ["O", 0.5951, 0.1538, 0.3372], ["O", 0.8305, 0.8972, 0.845], ["O", 0.9462, 0.3108, 0.6764], ["Nb", 0.5006, 0.5702, 0.4862], ["O", 0.4556, 0.903, 0.281], ["O", 0.7608, 0.4612, 0.5313], ["O", 0.2993, 0.3003, 0.7364], ["O", 0.2058, 0.8251, 0.2137], ["O", 0.2836, 0.8844, 0.583], ["Ta", 0.4263, 0.004, 0.5393], ["O", 0.3343, 0.2404, 0.5651], ["O", 0.0388, 0.5339, 0.6021], ["Ta", 0.5041, 0.7892, 0.7803], ["O", 0.1592, 0.785, 0.67], ["O", 0.5763, 0.9843, 0.571], ["O", 0.6789, 0.8606, 0.7484], ["O", 0.2298, 0.8754, 0.8266], ["Nb", 0.094, 0.722, 0.5996], ["O", 0.1533, 0.3884, 0.5449], ["O", 0.9559, 0.1124, 0.7335], ["O", 0.5626, 0.2056, 0.5442], ["O", 0.3119, 0.0614, 0.497], ["O", 0.0688, 0.9817, 0.5466], ["O", 0.5392, 0.4108, 0.4827], ["O", 0.0514, 0.0292, 0.278], ["O", 0.4363, 0.9318, 0.4757], ["O", 0.8909, 0.8223, 0.7465], ["Nb", 0.6891, 0.3102, 0.3827], ["Nb", 0.2957, 0.929, 0.2645], ["O", 0.3048, 0.661, 0.8331], ["O", 0.8267, 0.6252, 0.8223], ["H", 0.2374, 0.331, 0.2647], ["H", 0.3182, 0.3658, 0.2138], ["H", 0.3404, 0.1958, 0.2472], ["H", 0.0571, 0.1199, 0.2712], ["H", 0.2429, 0.576, 0.8135], ["H", 0.3133, 0.9602, 0.8375], ["H", 0.3342, 0.6293, 0.8627], ["H", 0.2334, 0.7987, 0.8436]]}, "definitions": "The barrier for holes is the channel's valence edge less the insulator's, and that for electrons is the insulator's conduction edge less the channel's. By our own rule, the glass's valence edge passes over one filled level for every 20 anions, which in oxides usually puts it 0.2 to 0.7 eV under the highest, and with nitrogen can put it further. Its conduction edge passes over up to as many empty levels that are spread over fewer than ten atoms.", "run_times": ["r²SCAN and HSE06 on the channel in our DFT code, 2 runs (3 to 12 atoms): 22 to 28 s each on 16 vCPUs (AMD EPYC, Intel Xeon).", "melt, quench and vibrations of the glass with PET-MAD, 6 runs (105 atoms): 2,056 to 2,418 s each on 4 vCPUs (AMD EPYC).", "r²SCAN relaxation of the glass in our DFT code, 6 runs (105 atoms): 276 to 615 s each on 16 vCPUs (AMD EPYC, Intel Xeon).", "levels of the glass in our DFT code, once with HSE06 and twice with dielectric-dependent PBE0, 6 runs (105 atoms): 325 to 649 s each on 16 vCPUs (AMD EPYC, Intel Xeon).", "melt and quench of the film with PET-MAD, 16 runs (117 atoms): 843 to 2,628 s each on 4 vCPUs (AMD EPYC, Intel Xeon).", "relaxation of the sheet on the film with PET-MAD and D3, 16 runs (153 atoms): 377 to 620 s each on 4 vCPUs (AMD EPYC).", "r²SCAN+rVV10 relaxation of the stack in our DFT code, 16 runs (153 atoms): 57 to 118 s each on 16 vCPUs (AMD EPYC)."]}